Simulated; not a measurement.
{"formula": "TmPdZn", "space_group": "P-62m", "property": "electric field gradients and quadrupole couplings", "method": {"name": "r²SCAN", "program": "our DFT code", "known_error": "In our tests on 74 crystals, 83 quadrupole couplings of various elements lay typically 10% from the measured ones, and within 25% four times in five, though small ones can be far off."}, "notes": ["The gradients are for atoms at rest. Vzz is the tensor's principal value of largest size. A coupling is the size of eQVzz/h, for the isotope's tabulated quadrupole moment Q (Stone, IAEA, INDC(NDS)-0833, 2021). A site's number counts its element's sites in the structure's order.", "In our tests on five metals of lanthanides with 4f in the core, each relaxed in both codes, our DFT code's and VASP's gradients at atoms other than the lanthanide and Pt differed by up to a quarter, and small ones and their asymmetries by more.", "Any hyperfine field from the 4f moments of Tm is left out.", "The remaining notes are on the crystal's structure and ground state.", "A real form can lie above another if it is made at high pressure or temperature. DFT can also misrank two forms, as r²SCAN puts rutile above anatase, and hcp Co above bcc.", "Tm is calculated as trivalent, with its 4f electrons held in the core, so their moment and levels are left out. Its PAW file is pslibrary's, regenerated with an added f projector that was set by agreement with VASP."], "caution": "Some of these results are doubtful; see the notes after them.", "structure": {"cell": {"a": 7.178, "c": 3.777}, "sites": [["Tm", "3f", 0.4039, 0, 0], ["Pd", "1a", 0, 0, 0], ["Pd", "2d", "1/3", "2/3", 0.5], ["Zn", "3g", 0.7469, 0, 0.5]], "relaxed_in": "r²SCAN", "starting_structure": "a calculated one from the Materials Project"}, "values": {"sites": {"Tm": {"Vzz_1e21_V_per_m2": null}, "Pd1": {"Vzz_1e21_V_per_m2": null}, "Pd2": {"Vzz_1e21_V_per_m2": 11.1, "asymmetry": 0.0, "isotope": "105Pd", "quadrupole_coupling_size_MHz": 176, "highest_NQR_line_MHz": 52.9}, "Zn": {"Vzz_1e21_V_per_m2": -1.01, "asymmetry": 0.96, "Vzz_axis": "at right angles to c", "isotope": "67Zn", "quadrupole_coupling_size_MHz": 2.97, "highest_NQR_line_MHz": 0.79}}}, "ground_state": {"method": "r²SCAN", "program": "our DFT code", "energy_above_hull_meV_per_atom": 15, "magnetic_order_without_4f_moments": "none"}, "notes_on_the_results": {"notes": ["In 10²¹ V/m², Vzz comes out as +2.26 (asymmetry 0.19) at Tm. That isn't given as a value, since the 4f electrons are frozen as a round shell, which leaves out their own gradient.", "In 10²¹ V/m², Vzz comes out as +0.4 (asymmetry 0.00) at Pd1. That isn't given as a value, since it changes much with the k-points.", "The gradient at Pd2 is what is left of large parts that cancel. In our repeats of gradients over 0.3 × 10²¹ V/m² that passed our other checks, our DFT code's and VASP's sizes differed by over a quarter at 3 of 36 sites of Pd and 12 of 55 of Pt.", "At Pd2, a coarser mesh of k-points may change the gradient by up to a quarter, or by 0.04 × 10²¹ V/m² where it is small.", "Where the asymmetry is near 1, Vzz's sign and axis say little.", "The remaining notes are on the crystal's structure and ground state.", "The crystal lies 15 meV per atom above another structure of this formula, one from the Materials Project in space group Pnma."]}, "run_times": {"this_property": ["Our DFT code, r²SCAN single point with electric field gradients (9 atoms, 3,168 k-points): 31 s on 16 vCPUs (AMD EPYC).", "Our DFT code, r²SCAN single point with electric field gradients (9 atoms, 1,377 k-points): 57 s on 4 vCPUs (AMD EPYC).", "Together these used 12 vCPU-minutes."]}}